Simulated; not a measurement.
{"formula": "ScMnRh6", "space_group": "P4/mmm", "property": "magnetic ground state among collinear orders", "method": {"name": "r²SCAN", "program": "dft", "known_error": "On metals of V to Ni other than oxides and halides in our tests, it told rightly whether a magnet has a net moment or is an antiferromagnet in 82 of 96, made strong magnets' net moments 14% too large on average, and gave moments to 13 of 22 that have no magnetic order. Its competing phases and elements may have used any of our builds. Put on one zero, their energies agreed within 0.13 meV per atom in nine of ten, but about one magnetic run in fifty ended in another state."}, "notes": ["The moments are spins alone, and a site's is that within a sphere whose radius is about 0.4 of its atom's shortest bond.", "A label such as Rh2 counts that element's sites, in the structure's order.", "Plain r²SCAN's moments in the antiferromagnetic metals that we tested were about right where the measured ones are large, but 1 to 2 μB too high where those are about 2 μB or less. Plain r²SCAN also gives moments, small or large, to many metals that have no magnetic order."], "caution": "Some of these results are doubtful; see the notes after them.", "structure": {"cell": {"a": 5.453, "c": 3.84}, "sites": [["Sc", "1a", 0, 0, 0], ["Mn", "1c", 0.5, 0.5, 0], ["Rh", "2f", 0, 0.5, 0], ["Rh", "4k", 0.2565, 0.2565, 0.5]], "relaxed_in": "r²SCAN", "starting_structure": "a calculated one from the Alexandria database"}, "values": {"magnetic_order": "antiferromagnetic", "kind_of_order_is_decided_in_this_method": true, "net_moment_μB_per_formula_unit": 0.0, "site_moments_μB": {"Mn": [3.76, -3.76], "Rh2": [0.08, -0.08]}, "list_of_orders": [{"order": "the ground state's order (spins opposed in none of the Mn–Mn pairs at 3.85 Å and all at 5.45 Å)", "energy_meV_per_magnetic_atom": -96}, {"order": "spins opposed in all of the Mn–Mn pairs at 3.85 Å and none at 5.45 Å", "energy_meV_per_magnetic_atom": -44}, {"order": "spins opposed in none of the Mn–Mn pairs at 3.85 Å and half at 5.45 Å", "energy_meV_per_magnetic_atom": -41}, {"order": "spins opposed in all of the Mn–Mn pairs at 3.85 Å and half at 5.45 Å", "energy_meV_per_magnetic_atom": -11.5}, {"order": "parallel spins", "energy_meV_per_magnetic_atom": 0}]}, "ground_state": {"method": "r²SCAN", "program": "dft", "energy_above_hull_meV_per_atom": 24}, "notes_on_the_results": {"notes": ["By their coarse meshes of k-points, the list's energies can be several meV off.", "Spins are parallel out to 3.84 Å, and opposed in all of the Mn–Mn pairs at 5.45 Å and in all at 6.67 Å. The spins form alternating (110) layers, 3.9 Å apart.", "This is the lowest state found from six collinear starts. The list's distances and energies, per Mn, are from rougher runs with fewer k-points, on the structure relaxed from parallel spins. With the two compared states relaxed and with the full k-points, this state lies 102 meV per Mn below parallel spins. The list leaves out further states, from +14.3 up."]}}